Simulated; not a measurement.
{"fragment": "SiClI", "formula": "SiClI", "face": "CoSi₂(111)", "about": "Part of a network of reactions for the thermal atomic layer deposition of CoSi2 on itself. The slab was cut from the crystal at rev-vdW-DF2's lattice (a = 5.349 Å), and is 10.7 Å thick, with its lowest 50% of atoms held and Si outermost. In rev-vdW-DF2 it had the lowest surface energy of 18 endings of 9 low-index faces that aren't polar, each in its smallest cell, at chemical potentials midway between those of the film's equilibria with its two neighbouring solids. In rev-vdW-DF2's tests of this slab with Cl, CO and an adatom, a finer k-mesh than the energies' moved an energy of adsorption by up to 0.02 eV (1.6%), a wider cell (where the site was the same) by 0.01 eV (1.2%), and more held layers by 0.09 eV (7.5%), where the percentages are of those energies' mean size.", "method": "Plane-wave PAW DFT. rev-vdW-DF2 made the structures and vibrations, from starts that learned potentials proposed, and r²SCAN+rVV10, optB88-vdW and RPBE are single points on those structures. optB88-vdW is close kin to rev-vdW-DF2, so their agreement shows little, and RPBE has no dispersion, so it binds large fragments too weakly. A star marks what is adsorbed. Each fragment is alone in its cell on a clean face, where a film that grows is crowded and rough. Energies are electronic, with no zero-point energy unless they say so. The slab is Co36Si72, with its lowest 54 atoms held, in a cell of 1.12 nm² by 27.5 Å, with a dipole correction. Its k-mesh is 2×2 shifted for structures and 3×3 shifted for energies, which are extrapolated from a Gaussian smearing of 0.2 eV. Each energy had a search for lower electronic states. rev-vdW-DF2's also tested for a magnet, and the other methods have spin only where it found one. Free molecules and solids were relaxed in rev-vdW-DF2 too, in cells and meshes of their own, and each method has one cutoff for them and the slab. Atoms count as bonded within 1.22 times the sum of their covalent radii plus 0.1 Å, and hollows of different stacking aren't told apart. Wavenumbers are with the slab held still, so by the reduced mass the stretch of a bond to one of its atoms is too low, by up to about half where that atom is much the lighter.", "search": "The learned potential PET-MAD relaxed 112 starts, which were made by docking it at random sites. It then tried 64 changes to the lowest. Another learned potential relaxed 144 more starts. DFT relaxed 2 of the proposed structures.", "known_errors": ["Against 9 binding energies of H, O and small molecules on Ru, Rh and Ir, derived from measurements, the mean absolute error was 0.33 eV (29% of the mean size) in rev-vdW-DF2, 0.49 (43%) in r²SCAN+rVV10, 0.33 (29%) in optB88-vdW and 0.29 (25%) in RPBE. In rev-vdW-DF2, all of them were too strong. RPBE's error is mostly that of NH₃ and two alkanes, which it binds too weakly or not at all. In rev-vdW-DF2, 7 differences between them of over 0.2 eV (0.61 on average) were 25% off, and 100% had the right sign. So rev-vdW-DF2 missed our pass mark (0.2 eV and 25%, with differences under 50% off and 85% right in sign). Trends between faces are barely tested. No measured case had a halogen, a precursor or a large ligand, or was on Mo or a compound.", "A random 75 early fragments were searched again, about three times as hard and from another seed. In rev-vdW-DF2 that found a state over 0.1 eV lower (3% of a mean formation energy) in 6 of them, by at most 0.8 eV. The larger ones among them had had about 50 to 65 starts on PET-MAD, where later ones have 112."], "first_starts_that_became_something_else_on_PET-MAD": {"SiCl* + I*": 12, "SiI* + Cl*": 8, "Cl* + I* + Si*": 5}, "formation_energy_eV": {"reaction": "HCl(g) + SiH4(g) + HI(g) → SiClI* + 3 H2(g)", "rev-vdW-DF2": -2.48, "r²SCAN+rVV10": -2.68, "optB88-vdW": -2.46, "RPBE": -1.65, "range": "1.03 eV, 44% of their mean size (0.22 eV without RPBE)", "signs": "agree"}, "in_rev-vdW-DF2": {"bonded": "Si to 1 Co and 1 Si", "bonds_to_the_slab_Å": {"Si2–Co(s)": [2.22], "Si2–Si(s)": [2.38]}, "own_bonds_Å": {"Cl1–Si2": 2.09, "Si2–I3": 2.49}, "bader_charge_e": 0.01, "bader_charges_e": {"Cl1": -0.73, "Si2": 1.16, "I3": -0.42}, "work_function_eV": {"clean": 5.15, "with_it": 5.14}, "d_band_centre_of_the_bonded_atoms_when_clean_eV": -1.26, "largest_move_of_a_slab_atom_Å": 0.18, "wavenumbers_cm-1": "17 29 58 73 122 179 206 384 506", "poses_and_their_eV_above_it_on_the_structures_mesh": [["Si to 1 Co and 1 Si", 0.0], ["Si to 1 Co and 2 Si; I to 1 Co and 2 Si", 0.11]], "structure_Å": "Cl1 0.00 0.00 2.92; Si2 0.83 1.41 1.63; I3 1.60 3.19 3.18; Co(s) 0.35 1.70 -0.52; Si(s) 2.41 0.53 0.09"}, "run_times": ["a search for a fragment's poses with the learned potential PET-MAD (111 atoms): 466 s on 16 vCPUs (AMD EPYC).", "relaxations with a learned potential, and not DFT (111 atoms): 14 s on one shared H100.", "rev-vdW-DF2 relaxation of a slab, 3 runs (108 to 111 atoms): 32 to 87 s each on 16 vCPUs (AMD EPYC).", "rev-vdW-DF2 single point on a slab, with a search for lower electronic states, 3 runs (108 to 111 atoms): 19 to 950 s each on 16 vCPUs (AMD EPYC, Intel Xeon).", "r²SCAN+rVV10 single point on a slab, with a search for lower electronic states, 2 runs (108 to 111 atoms): 115 to 538 s each on 16 vCPUs (AMD EPYC, Intel Xeon).", "optB88-vdW single point on a slab, with a search for lower electronic states, 2 runs (108 to 111 atoms): 45 to 107 s each on 16 vCPUs (AMD EPYC, Intel Xeon).", "RPBE single point on a slab, with a search for lower electronic states, 2 runs (108 to 111 atoms): 33 to 34 s each on 16 vCPUs (AMD EPYC).", "rev-vdW-DF2 force constants of an adsorbate by finite differences in the DFT code (111 atoms): 355 s on 16 vCPUs (Intel Xeon)."]}